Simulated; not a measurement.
{"formula": "BaMg3Au", "space_group": "Pm-3m", "property": "plasma frequency and Fermi velocity", "method": {"name": "r²SCAN", "program": "The DFT code and BoltzTraP2 26.3.1", "known_error": "In our tests on 28 metals, its plasma frequencies missed the measured ones by 13% in the median and were mostly too high, most of all in the magnets Fe and FeSn, at 1.7 and 2.6 times the measured."}, "notes": ["BoltzTraP2 interpolated the bands from 385 irreducible k-points. The sums over the Fermi surface are at 300 K, without spin–orbit coupling. The plasma frequency is Drude's, unscreened. All electrons are taken to have one mean free path λ, which isn't calculated. Correlations that make electrons heavier are left out.", "These are the figures of the magnetic order that is given, and can change much with that order.", "The remaining notes are on the crystal's structure and ground state.", "r²SCAN can give a metal moments that are too large, or that the real one lacks, and can choose the wrong order."], "structure": {"cell": {"a": 5.233}, "sites": [["Ba", "1a", 0, 0, 0], ["Mg", "3c", 0, 0.5, 0.5], ["Au", "1b", 0.5, 0.5, 0.5]], "relaxed_in": "r²SCAN", "starting_structure": "a calculated one from the Alexandria database"}, "values": {"plasma_frequency_eV": 2.86, "rms_fermi_velocity_1e5_m_per_s": 5.82, "resistivity_times_mean_free_path_1e-16_ohm_m2": 38.0, "spin_polarisation_of_current_percent": 47}, "ground_state": {"method": "r²SCAN", "program": "dft", "energy_above_hull_meV_per_atom": 61, "magnetic_order": "ferromagnetic"}, "notes_on_the_results": {"notes": ["The mean plasma frequency is 2.45 eV for the majority spin and 1.47 eV for the minority spin, which add in squares. In these sums the two spins have 0.17 and 0.09 states per eV and atom, with root-mean-square velocities of 6.14 and 5.14 × 10⁵ m/s. With one relaxation time, the current's spin polarisation is 47%, in favour of the majority spin."]}, "run_times": {"this_property": ["r²SCAN single point with band energies, 2 runs (5 atoms, 686 k-points, spin-polarised): 24 s (bands at 28 k-points) and 33 s (bands at 70 k-points) on 4 vCPUs (Intel Xeon).", "r²SCAN single point with band energies, 5 runs (5 atoms, 686 k-points, spin-polarised): from 12 s to 17 s (both of those: bands at 320 k-points) on 16 vCPUs (Intel Xeon), summing to 70 s.", "BoltzTraP2, band interpolation and Boltzmann transport, 4 runs (5 atoms, 7 bands): from 8 s (146 irreducible k-points) to 15 s (28 irreducible k-points) on 4 vCPUs (AMD EPYC), summing to 42 s.", "Together these used 25 vCPU-minutes."]}}